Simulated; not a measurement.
{"subject": "Diffusion of one Ir adatom on Cu(111) under 3% of biaxial compression", "series": ["Adatoms on Cu(111) under 3% of biaxial compression, in which the adatom changes", "Ir adatoms on Cu(111), under strain, in which the biaxial strain changes"], "substrate": "The cell has Cu₆₄ and one adatom, in 9.77 × 9.77 Å at 60°, and is 21.7 Å high. It was cut from the fcc crystal (a = 3.561 Å in r²SCAN+rVV10), with close-packed rows along x, and its lowest 32 atoms are held. The clean slab was relaxed in each semilocal method, also from one random shake, which found nothing lower by over 0.02 eV. No other reconstruction was tried, whatever the real face does.", "method": {"r²SCAN+rVV10": "Plane-wave PAW in the DFT code, with a cutoff of 570 eV (the middle of a smooth one), 3 × 3 k-points centred on Γ, Gaussian smearing of 0.15 eV extrapolated to zero, and a dipole correction. Spin is collinear, with a free moment. Each site and saddle is converged to 0.03 eV/Å on DFT's own forces, and each saddle's DFT curvature along its path is negative or nearly zero, unless a doubt says otherwise. Forces had an SCF tolerance of 1e-6 eV an atom, which is looser than the default. Each energy had the default, and the program's search for lower electronic states.", "PBEsol": "Converged in the same way at its own lattice constant (+0.1%), with a cutoff of 420 eV. Its points began at r²SCAN+rVV10's, and it had no search of its own for other sites or paths.", "RPBE": "Converged in the same way at its own lattice constant (+3.2%), with a cutoff of 420 eV. Its points began at r²SCAN+rVV10's, and it had no search of its own for other sites or paths.", "search": "The learned potential PET-MAD-S v1.6.0, corrected to this case's 11 r²SCAN+rVV10 points, proposed the structures. From 6 unlike places it found 1 site and traced 2 paths between sites, and 2 exchanges with one surface atom, of which DFT followed the lowest if it came within about 0.6 eV of the hops. Every energy here is DFT's, but which sites a saddle joins, and the stability of each point in other directions, rest on that corrected potential. An exchange that DFT didn't follow can still end far below the adatom's lowest site.", "left_out": "The energies have no zero-point or thermal part, and no spin–orbit coupling. The cell is neutral, and the surface has no defects but those named."}, "known_errors": ["No measurement on a strained, capped, alloyed or partly covered metal was compared. Against 87 measured barriers on flat faces, mostly of metals, r²SCAN+rVV10's median error is 26% (0.08 eV), more often too high than too low, which misses our mark of 20%. Between cases that share an adatom or a substrate and differ by over 0.1 eV, it has the right order in 169 of 186 pairs, with a mean error of 47% of the mean difference. The measurements have errors too, and those of different laboratories sometimes differ severalfold. On the 67 that all three have, the median errors are 25% in r²SCAN+rVV10, 26% in PBEsol and 19% in RPBE.", "Against 26 measured adsorption energies of metal atoms, nearly all on metals, r²SCAN+rVV10's median error is 26% (0.53 eV; always guessing the measured median gives 15%), and it binds too strongly in 21. That misses our mark of 10%.", "A harder search from other starts, begun on another potential, was made for 24 random cases of this sort. It changed none of 31 barriers by over 0.03 eV, and 2 more had a value in only one of the searches. Rearranged structures are only met by chance, and it met one over 0.1 eV below the usual search's lowest in 1 of those cases. In one its lowest site was 1.6 eV (20%) higher.", "In 15 random cases on flat metals, two more layers with a finer k-mesh and more vacuum changed barriers by a mean of 0.01 eV (2% of their mean size) and at most 0.03 eV, and adsorption energies by a mean of 0.04 eV (1% or less of their mean size) and at most 0.14 eV. In 1 case the larger cell gave no barrier. In one more the two cells' lowest sites were unlike structures, 2.8 eV apart.", "In 11 random cases on flat metals, a wider cell changed barriers by a mean of 0.01 eV (3% of their mean size) and at most 0.07 eV, and adsorption energies by a mean of 0.04 eV (1% of their mean size) and at most 0.11 eV. In one more the two cells' lowest sites were unlike structures, 1.1 eV apart."], "meanings": "An adsorption energy is from the clean slab and the free atom, and is negative where the atom binds. A barrier for hopping is the highest saddle on the lowest route that was found from the adatom's lowest site to a copy of it, less that site's energy. A structure counts as rearranged, and not as a site, if an atom of the slab has left its place, or if the adatom lies over 2 Å below where it would touch the slab from above (by covalent radii).", "energies_eV": {"barrier for hopping, in the easiest direction": {"r²SCAN+rVV10": 0.099, "PBEsol": 0.107, "RPBE": 0.103}, "adsorption energy": {"r²SCAN+rVV10": -4.203, "PBEsol": -4.919, "RPBE": -3.566}}, "agreement_between_methods": ["The barrier for hopping spans 0.008 eV among these 3 methods, or 8% of their mean size.", "The adsorption energy spans 1.353 eV among these 3 methods, or 32% of their mean size.", "They agree on the sign of each energy that more than one of them gives."], "rates_per_second": {"about": "At 25, 100, 250 and 400 °C, for crossing one copy of that saddle from the site that its barrier counts from, by transition-state theory with no tunnelling or recrossing. Every method takes r²SCAN+rVV10's prefactors, which treat the adatom alone, on a held slab, as a quantum harmonic oscillator. The prefactors haven't been checked against measurements, and an error of 0.1 eV in a barrier changes a rate 49-fold at 25 °C and 5.6-fold at 400 °C.", "hopping, in the easiest direction": {"prefactor": "1.9e12, 1.9e12, 1.9e12, 1.9e12 (from vibrations of 1.6, 2.7 and 4.8 THz at the site, and 2.4 and 4.5 THz across the saddle)", "note": "The barrier is under 3 kT from 250 °C in r²SCAN+rVV10, PBEsol and RPBE. The motion is then no longer by separate hops, and the rate is only a scale.", "r²SCAN+rVV10": "4.1e10, 8.9e10, 2.1e11, 3.5e11", "PBEsol": "3.0e10, 6.9e10, 1.8e11, 3.0e11", "RPBE": "3.5e10, 7.8e10, 2.0e11, 3.3e11", "fastest_over_slowest": "1.4, 1.3, 1.2, 1.1"}}, "routes_in_r²SCAN+rVV10": {"barrier for hopping, in the easiest direction": "Routes of this height span the whole plane. On the corrected potential one of them has 2 moves, of 1.1 and 1.3 Å, and advances by (-2.5, 0.0) Å."}, "sites_and_saddles_in_r²SCAN+rVV10": {"lowest site": {"place": "a bridge", "nearest_neighbours_A": "2 Cu at 2.33, 1 Cu at 2.54, 1 Cu at 2.60", "height_over_the_clean_slab's_outermost_atom_A": 1.78, "most_displaced_atom_of_the_slab": "Cu, by 0.25 Å", "adatom's_Bader_charge_e": -0.41, "adatom's_Hirshfeld_moment_muB": 0.63, "cell's_moment_muB": 0.74, "change_in_the_work_function_eV": -0.29, "atoms_around_the_adatom_A": "Ir 0.00 0.00 0.00; Cu 0.73 -1.12 -1.91; Cu -0.60 1.20 -1.91; Cu -1.72 -0.99 -1.59; Cu 1.82 1.05 -1.54; Cu -0.56 -3.15 -1.75; Cu -3.01 1.10 -1.75; Cu 3.13 -1.03 -1.76; Cu 0.67 3.23 -1.76; Cu 0.67 0.39 -3.89; Cu 1.91 -3.17 -1.79; Cu -1.79 3.24 -1.79"}, "saddle of the hop": {"energy_over_the_lowest_site_eV": 0.099, "place": "0.3 Å from an hcp hollow (above an atom of the second layer)", "nearest_neighbours_A": "1 Cu at 2.32, 1 Cu at 2.39, 1 Cu at 2.40", "height_over_the_clean_slab's_outermost_atom_A": 1.8, "most_displaced_atom_of_the_slab": "Cu, by 0.18 Å", "adatom's_Bader_charge_e": -0.39, "adatom's_Hirshfeld_moment_muB": 0.87, "cell's_moment_muB": 0.99, "change_in_the_work_function_eV": -0.31, "adatom's_rough_share_of_the_motion_along_the_path": 0.7, "atoms_around_the_adatom_A": "Ir 0.00 0.00 0.00; Cu 0.00 -1.25 -1.95; Cu 1.24 1.00 -1.78; Cu -1.25 1.00 -1.78; Cu 2.41 -1.14 -1.67; Cu -2.41 -1.14 -1.67; Cu 0.00 3.10 -1.77; Cu 0.00 0.26 -3.91; Cu 1.23 -3.29 -1.80; Cu -1.24 -3.29 -1.80; Cu 3.67 0.97 -1.80"}}, "clean_surface": {"work_function_eV": {"r²SCAN+rVV10": 5.09, "PBEsol": 5.06, "RPBE": 4.65}, "top_layer's_d_band_centre_from_the_Fermi_level_eV": {"r²SCAN+rVV10": {"Cu": -2.75}}}, "free_atom": {"moment_muB": {"r²SCAN+rVV10": 3.0, "PBEsol": 3.0, "RPBE": 3.0}}, "run_times": ["r²SCAN+rVV10 relaxation of a bulk metal in the DFT code (1 atoms): 8 s on 8 vCPUs (AMD EPYC).", "r²SCAN+rVV10 relaxation of a clean slab (64 atoms): 264 s on 16 vCPUs (AMD EPYC).", "search for sites and paths on the learned potential PET-MAD-S v1.6.0 (65 atoms): 179 s on 8 vCPUs (AMD EPYC).", "r²SCAN+rVV10 single points that steer the search in the DFT code, 3 runs (65 atoms): 96 to 641 s each on 16 vCPUs (AMD EPYC, Intel Xeon).", "search for sites and paths on the learned potential PET-MAD-S v1.6.0, corrected to the DFT points so far, 3 runs (65 atoms): 126 to 244 s each on 8 vCPUs (AMD EPYC).", "r²SCAN+rVV10 points that settle a minimum, and its search for lower states, in the DFT code (65 atoms): 1,191 s on 16 vCPUs (Intel Xeon 6975P-C).", "r²SCAN+rVV10 points that settle a saddle, and its search for lower states, in the DFT code, 2 runs (65 atoms): 489 to 1,660 s each on 16 vCPUs (AMD EPYC 9R45, Intel Xeon).", "r²SCAN+rVV10 single point of a clean slab, with the search for lower states, in the DFT code (64 atoms): 346 s on 16 vCPUs (AMD EPYC).", "r²SCAN+rVV10 states of a free atom in the DFT code (1 atoms): 242 s on 8 vCPUs (AMD EPYC).", "r²SCAN+rVV10 single points for the adatom's vibrations in the DFT code, 2 runs (65 atoms): 625 to 1,010 s each on 16 vCPUs (AMD EPYC, Intel Xeon).", "PBEsol relaxation of a bulk metal in the DFT code (1 atoms): 7 s on 8 vCPUs (AMD EPYC).", "PBEsol relaxation of a clean slab, 2 runs (64 atoms): 10 to 132 s each on 16 vCPUs (AMD EPYC).", "PBEsol single point of a clean slab, with the search for lower states, in the DFT code (64 atoms): 185 s on 16 vCPUs (AMD EPYC).", "PBEsol states of a free atom in the DFT code (1 atoms): 30 s on 8 vCPUs (AMD EPYC).", "PBEsol points that settle a minimum, and its search for lower states, in the DFT code (65 atoms): 290 s on 16 vCPUs (Intel Xeon).", "PBEsol points that settle a saddle, and its search for lower states, in the DFT code, 2 runs (65 atoms): 443 to 960 s each on 16 vCPUs (Intel Xeon).", "RPBE relaxation of a bulk metal in the DFT code (1 atoms): 6 s on 8 vCPUs (AMD EPYC).", "RPBE relaxation of a clean slab, 2 runs (64 atoms): 21 to 143 s each on 16 vCPUs (AMD EPYC).", "RPBE single point of a clean slab, with the search for lower states, in the DFT code (64 atoms): 202 s on 16 vCPUs (AMD EPYC).", "RPBE states of a free atom in the DFT code (1 atoms): 49 s on 8 vCPUs (AMD EPYC).", "RPBE points that settle a minimum, and its search for lower states, in the DFT code (65 atoms): 629 s on 16 vCPUs (Intel Xeon Platinum 8488C).", "RPBE points that settle a saddle, and its search for lower states, in the DFT code, 2 runs (65 atoms): 622 to 1,171 s each on 16 vCPUs (Intel Xeon)."]}